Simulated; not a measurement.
{"material": "amorphous Mg₀.₇P₀.₃O₁.₄₅ on 4H-SiC", "family": "amorphous insulators on GaN and silicon carbide", "design": {"channel": "4H-SiC", "host": "Mg", "guest": "P", "share": 0.3, "nitrogen": 0}, "what": "one cell of amorphous Mg₀.₇P₀.₃O₁.₄₅", "formula": "Mg33O68P14", "method": "Quenched from the melt with the learned potential PET-MAD, which also gave the vibrations, and relaxed with its cell in r²SCAN (our DFT code). The gap with vibrations is from one snapshot, so its difference from the gap at rest is noisy. A gap is at Γ. It passes over one filled level for every 20 anions, and up to as many empty ones that are spread over fewer than ten atoms. The optical permittivity is from r²SCAN in VASP.", "check_against_measurements": {"summary": "Barriers for holes were compared with 18 photoemission values from three groups, mostly of simple oxides on GaN. A change of insulator within one group's values was 0.63 eV off, against 1.03 eV for predicting no change, but among the metal oxides alone it was hardly better than predicting no change. Barriers for electrons failed the same check (1.6 eV off, no better than no change), and oxynitrides, the interface's own dipole and the other properties are unchecked.", "properties": {"barrier for holes": {"bar": "missed, with an error in a change of 0.63 eV, where 0.5 was allowed and predicting no change gives 1.03", "least_change_taken_as_resolved": "0.65 eV"}}, "failed": {"barrier for electrons": "an error in a change of 1.63 eV, against a bar of 0.50 and 1.60 for predicting no change"}}, "known_limit": "Against 12 measured cases on GaN and SiC, ten of this method's conduction edges were within about 0.8 eV, as often high as low. MgO's was about 3 eV too low, and that of an oxide of Al and Ti 1.5 eV too high. So a change in the barrier for electrons between insulators was no better than predicting none.", "caveats": ["By our own rule, a cell is partly crystallised if its cations' strongest Bragg peak is over half a perfect crystal's. Glassy ones have 0.15 to 0.4 of it, and some lie between.", "The hybrid's gaps of these glasses can miss those of real films by about 2 eV either way. Silica's is 9.9 eV against a measured 8.9 (Afanas'ev and Stesmans, 2000), and MgO's barriers on GaN are 2.3 eV for holes and 0.1 for electrons, against a measured 1.2 and 2.8 (Supardan and colleagues, 2019)."], "quench_ps": 14.7, "partly_crystallised": false, "density_g_cm3": 2.852, "optical_permittivity_zz": 2.523, "gap_ev": {"r2scan": 4.627, "hse06": 5.698, "dielectric_dependent_pbe0": 7.905, "dielectric_dependent_pbe0_with_vibrations": 7.63}, "cations": {"Mg": {"anions_around": 4.909, "median_bond_angstrom": 2.049}, "P": {"anions_around": 4.0, "median_bond_angstrom": 1.543}}, "largest_force_left_ev_angstrom": 0.03, "structure_from_learned_potential": {"lattice_angstrom": [[11.121, 0.0, 0.0], [0.0, 11.121, 0.0], [0.0, 0.0, 11.121]], "sites_fractional": [["O", 0.4111, 0.4972, 0.6455], ["O", 0.9877, 0.2487, 0.6457], ["O", 0.5557, 0.0994, 0.8625], ["O", 0.9994, 0.6297, 0.421], ["Mg", 0.1996, 0.9738, 0.0073], ["O", 0.3335, 0.1968, 0.6283], ["O", 0.2249, 0.8634, 0.864], ["Mg", 0.9599, 0.0428, 0.9026], ["Mg", 0.4833, 0.644, 0.7166], ["Mg", 0.3222, 0.8698, 0.5542], ["O", 0.6298, 0.2879, 0.983], ["Mg", 0.8442, 0.5453, 0.1066], ["Mg", 0.0295, 0.6965, 0.5953], ["O", 0.7211, 0.2392, 0.7916], ["Mg", 0.8155, 0.9956, 0.3519], ["O", 0.8681, 0.9871, 0.1782], ["Mg", 0.9427, 0.5592, 0.8697], ["P", 0.7046, 0.7594, 0.2869], ["Mg", 0.1645, 0.4001, 0.5589], ["Mg", 0.2028, 0.6635, 0.4377], ["O", 0.6065, 0.8323, 0.2272], ["O", 0.9844, 0.6421, 0.0202], ["O", 0.9512, 0.3721, 0.8199], ["O", 0.8667, 0.7838, 0.6089], ["Mg", 0.6292, 0.2763, 0.1637], ["Mg", 0.2083, 0.6104, 0.7451], ["O", 0.7856, 0.5003, 0.9303], ["O", 0.2903, 0.7823, 0.3231], ["O", 0.6503, 0.2898, 0.3413], ["O", 0.4947, 0.2997, 0.8034], ["O", 0.8063, 0.7135, 0.2023], ["Mg", 0.4291, 0.6725, 0.9761], ["O", 0.5796, 0.2231, 0.5483], ["P", 0.9409, 0.5089, 0.3997], ["P", 0.8299, 0.835, 0.731], ["O", 0.135, 0.9385, 0.2735], ["P", 0.406, 0.5156, 0.1585], ["Mg", 0.154, 0.6027, 0.0637], ["O", 0.1398, 0.346, 0.2352], ["O", 0.0317, 0.9149, 0.0033], ["O", 0.3891, 0.6331, 0.4583], ["O", 0.5445, 0.469, 0.4788], ["O", 0.6963, 0.4473, 0.1516], ["O", 0.311, 0.1087, 0.9503], ["Mg", 0.4686, 0.754, 0.3264], ["P", 0.6031, 0.2287, 0.8605], ["O", 0.4862, 0.8853, 0.4754], ["O", 0.2707, 0.5927, 0.9139], ["O", 0.3201, 0.4173, 0.4538], ["O", 0.9314, 0.917, 0.7797], ["P", 0.6791, 0.2155, 0.4537], ["P", 0.3463, 0.8563, 0.8013], ["Mg", 0.6899, 0.5725, 0.5318], ["P", 0.7785, 0.0466, 0.0841], ["O", 0.9452, 0.2442, 0.264], ["P", 0.0495, 0.2839, 0.7655], ["O", 0.1679, 0.2343, 0.4761], ["O", 0.737, 0.9493, 0.9969], ["O", 0.7587, 0.8343, 0.3928], ["O", 0.6241, 0.6899, 0.636], ["Mg", 0.8387, 0.3205, 0.9556], ["Mg", 0.823, 0.3259, 0.6708], ["O", 0.4602, 0.4341, 0.2557], ["Mg", 0.5553, 0.3705, 0.6455], ["O", 0.2414, 0.0253, 0.514], ["O", 0.0442, 0.6612, 0.7697], ["O", 0.6363, 0.6538, 0.3527], ["O", 0.8057, 0.5069, 0.4186], ["O", 0.0623, 0.1725, 0.8428], ["O", 0.6809, 0.1095, 0.1542], ["O", 0.9557, 0.4787, 0.2587], ["P", 0.2631, 0.1989, 0.0493], ["O", 0.8007, 0.2485, 0.5069], ["Mg", 0.6357, 0.4724, 0.3132], ["Mg", 0.9782, 0.2211, 0.4617], ["Mg", 0.6471, 0.8388, 0.5497], ["Mg", 0.0435, 0.7985, 0.8731], ["O", 0.9693, 0.0535, 0.4045], ["O", 0.2862, 0.8677, 0.1155], ["Mg", 0.9544, 0.7973, 0.1168], ["P", 0.2782, 0.1581, 0.5097], ["O", 0.3699, 0.1696, 0.4042], ["Mg", 0.3109, 0.3153, 0.2959], ["O", 0.0029, 0.4072, 0.4664], ["Mg", 0.3287, 0.4247, 0.9043], ["O", 0.2289, 0.3146, 0.9857], ["O", 0.1527, 0.807, 0.5302], ["O", 0.1169, 0.7347, 0.1885], ["Mg", 0.705, 0.5942, 0.788], ["P", 0.2096, 0.8326, 0.2225], ["O", 0.1523, 0.1273, 0.0993], ["Mg", 0.6172, 0.9337, 0.8711], ["O", 0.3731, 0.9652, 0.7229], ["O", 0.676, 0.08, 0.4161], ["P", 0.0095, 0.3499, 0.2041], ["O", 0.1692, 0.57, 0.5819], ["O", 0.4437, 0.4607, 0.0356], ["O", 0.271, 0.5239, 0.1725], ["O", 0.711, 0.9095, 0.7158], ["Mg", 0.3813, 0.1342, 0.7868], ["O", 0.1643, 0.3573, 0.7409], ["O", 0.8534, 0.1397, 0.0088], ["O", 0.341, 0.7483, 0.711], ["Mg", 0.5003, 0.0523, 0.4316], ["Mg", 0.6195, 0.479, 0.9928], ["Mg", 0.0289, 0.0798, 0.2256], ["O", 0.9672, 0.3734, 0.0759], ["O", 0.3557, 0.2203, 0.1483], ["O", 0.7105, 0.4595, 0.6676], ["P", 0.4121, 0.5057, 0.5039], ["O", 0.809, 0.7343, 0.8242], ["O", 0.5493, 0.5959, 0.8711], ["O", 0.4532, 0.8353, 0.8889], ["O", 0.4597, 0.6441, 0.1562], ["Mg", 0.0952, 0.9472, 0.4512]]}, "structure_after_r2scan": {"lattice_angstrom": [[10.707, -0.077, 0.04], [-0.077, 11.199, -0.071], [0.04, -0.071, 11.283]], "sites_fractional": [["O", 0.4109, 0.5004, 0.6478], ["O", 0.0208, 0.2823, 0.6426], ["O", 0.564, 0.0998, 0.8512], ["O", 0.0005, 0.6254, 0.4166], ["Mg", 0.2054, 0.9664, 0.0109], ["O", 0.3261, 0.1952, 0.6238], ["O", 0.2196, 0.8618, 0.8666], ["Mg", 0.9656, 0.0469, 0.8959], ["Mg", 0.4812, 0.6464, 0.7234], ["Mg", 0.3175, 0.8687, 0.5595], ["O", 0.6315, 0.2841, 0.981], ["Mg", 0.8353, 0.5536, 0.1072], ["Mg", 0.0241, 0.689, 0.6001], ["O", 0.7359, 0.2468, 0.7933], ["Mg", 0.8087, 0.0057, 0.3484], ["O", 0.8674, 0.9911, 0.1776], ["Mg", 0.9533, 0.5466, 0.8793], ["P", 0.698, 0.7702, 0.2921], ["Mg", 0.1618, 0.3894, 0.5565], ["Mg", 0.1945, 0.656, 0.4407], ["O", 0.5929, 0.8516, 0.2492], ["O", 0.9756, 0.6548, 0.0158], ["O", 0.9606, 0.3714, 0.8294], ["O", 0.8635, 0.7799, 0.6113], ["Mg", 0.596, 0.2716, 0.1621], ["Mg", 0.2038, 0.5991, 0.7454], ["O", 0.7858, 0.5015, 0.9343], ["O", 0.2801, 0.7678, 0.32], ["O", 0.6385, 0.287, 0.344], ["O", 0.4996, 0.2995, 0.8011], ["O", 0.7905, 0.7261, 0.1956], ["Mg", 0.4267, 0.6743, 0.9792], ["O", 0.5844, 0.2396, 0.5608], ["P", 0.9421, 0.5049, 0.3898], ["P", 0.8268, 0.8431, 0.7271], ["O", 0.1446, 0.9414, 0.2797], ["P", 0.3983, 0.5206, 0.1597], ["Mg", 0.1481, 0.6244, 0.0656], ["O", 0.1538, 0.3473, 0.2309], ["O", 0.0271, 0.9207, 0.9993], ["O", 0.3815, 0.6266, 0.4603], ["O", 0.5506, 0.4756, 0.4817], ["O", 0.6896, 0.4443, 0.1515], ["O", 0.3293, 0.0983, 0.9551], ["Mg", 0.4594, 0.7393, 0.3359], ["P", 0.6099, 0.2293, 0.8559], ["O", 0.478, 0.8735, 0.4709], ["O", 0.2614, 0.596, 0.9172], ["O", 0.3241, 0.4078, 0.4615], ["O", 0.9365, 0.9231, 0.771], ["P", 0.6709, 0.2183, 0.457], ["P", 0.3428, 0.8539, 0.8006], ["Mg", 0.6982, 0.58, 0.5353], ["P", 0.776, 0.0498, 0.0847], ["O", 0.9523, 0.2435, 0.2538], ["P", 0.0674, 0.2951, 0.7732], ["O", 0.1779, 0.2259, 0.4542], ["O", 0.73, 0.9499, 0.0024], ["O", 0.7646, 0.8411, 0.3933], ["O", 0.621, 0.6942, 0.6366], ["Mg", 0.8362, 0.3196, 0.9604], ["Mg", 0.8321, 0.33, 0.6636], ["O", 0.4463, 0.4392, 0.2577], ["Mg", 0.561, 0.3826, 0.6532], ["O", 0.2353, 0.0193, 0.5161], ["O", 0.0349, 0.6554, 0.7714], ["O", 0.6328, 0.6613, 0.3528], ["O", 0.8019, 0.5042, 0.4107], ["O", 0.074, 0.1741, 0.8307], ["O", 0.6765, 0.1127, 0.1571], ["O", 0.9591, 0.4776, 0.2501], ["P", 0.288, 0.1873, 0.0564], ["O", 0.8051, 0.2469, 0.5011], ["Mg", 0.6347, 0.4696, 0.315], ["Mg", 0.982, 0.2225, 0.4456], ["Mg", 0.6393, 0.8427, 0.5518], ["Mg", 0.0279, 0.7935, 0.876], ["O", 0.9693, 0.055, 0.4007], ["O", 0.2826, 0.8516, 0.1161], ["Mg", 0.937, 0.8123, 0.1115], ["P", 0.2838, 0.1473, 0.5038], ["O", 0.3848, 0.148, 0.403], ["Mg", 0.317, 0.3026, 0.3073], ["O", 0.0064, 0.4028, 0.4497], ["Mg", 0.3104, 0.4252, 0.91], ["O", 0.2439, 0.299, 0.9991], ["O", 0.1467, 0.8006, 0.5309], ["O", 0.0919, 0.7452, 0.1926], ["Mg", 0.7116, 0.5992, 0.7947], ["P", 0.2019, 0.828, 0.2258], ["O", 0.1775, 0.1164, 0.1146], ["Mg", 0.6191, 0.9337, 0.8672], ["O", 0.371, 0.962, 0.7237], ["O", 0.6642, 0.0823, 0.421], ["P", 0.0198, 0.3499, 0.1964], ["O", 0.1591, 0.5594, 0.5842], ["O", 0.4334, 0.4606, 0.0395], ["O", 0.2602, 0.5445, 0.1711], ["O", 0.7089, 0.9205, 0.7068], ["Mg", 0.3827, 0.1341, 0.7798], ["O", 0.1884, 0.3722, 0.7703], ["O", 0.8547, 0.139, 0.0076], ["O", 0.3336, 0.7462, 0.7116], ["Mg", 0.5038, 0.0101, 0.3701], ["Mg", 0.6132, 0.4739, 0.9927], ["Mg", 0.0378, 0.0788, 0.2292], ["O", 0.9803, 0.3723, 0.0697], ["O", 0.3907, 0.2128, 0.1507], ["O", 0.7264, 0.4703, 0.6695], ["P", 0.4125, 0.5043, 0.5084], ["O", 0.7968, 0.7558, 0.8285], ["O", 0.5466, 0.5922, 0.8729], ["O", 0.455, 0.8319, 0.8843], ["O", 0.4673, 0.6434, 0.1569], ["Mg", 0.086, 0.9394, 0.453]]}, "run_times": ["r²SCAN and HSE06 on the channel's crystal in our DFT code (8 atoms): 8 s on 16 vCPUs (Intel Xeon).", "melt, quench and vibrations of the glass with PET-MAD, 6 runs (115 atoms): 2,301 to 2,423 s each on 4 vCPUs (AMD EPYC).", "r²SCAN relaxation of the glass in our DFT code, 6 runs (115 atoms): 158 to 1,501 s each on 16 vCPUs (Intel Xeon).", "levels of the glass in our DFT code, once with HSE06 and twice with dielectric-dependent PBE0, 6 runs (115 atoms): 297 to 558 s each on 16 vCPUs (Intel Xeon).", "melt and quench of the insulator on the channel with PET-MAD, 10 runs (293 atoms): 1,049 to 2,236 s each on 16 vCPUs (AMD EPYC).", "r²SCAN relaxation of the stack in our DFT code, 10 runs (389 atoms): 240 to 535 s each on 16 vCPUs (Intel Xeon)."]}